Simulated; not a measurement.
{"formula": "Sr4P", "space_group": "Pm-3m", "property": "Bader charges", "method": {"name": "r²SCAN+rVV10, with Bader's analysis of the density", "program": "our DFT code", "known_error": "In our tests on over 100 crystals, our DFT code's and VASP's mean charges of an element differed by 0.01 e in the median, and by about 0.3 e at most, in perchlorates, where our DFT code's match a calculation with all the electrons."}, "notes": ["Sites are numbered by element in the order of the structure's list, and are given only where an element's atoms differ by 0.05 e or more.", "A Bader charge is not an oxidation state: in a salt it's usually smaller, and in an alloy it also counts how the atoms share the space.", "Our own script averages the atoms' charges, and gives any maximum of the density on a bond between two like atoms of a non-metal or metalloid to those atoms.", "Electrons between the atoms, as in an electride, count as an atom's unless the density has a maximum there."], "caution": "The crystal's structure or ground state is in some doubt; see the notes after the results.", "structure": {"cell": {"a": 6.08}, "sites": [["Sr", "1a", 0, 0, 0], ["Sr", "3c", 0, 0.5, 0.5], ["P", "1b", 0.5, 0.5, 0.5]], "relaxed_in": "r²SCAN+rVV10", "starting_structure": "a calculated one from the Alexandria database"}, "values": {"mean_charges_e": {"Sr": 0.55, "P": -2.2}, "charges_of_unlike_sites_e": {"Sr1": -1.28, "Sr2": 1.16}, "mean_basin_volumes_Å3": {"Sr": 44.3, "P": 47.7}}, "ground_state": {"method": "r²SCAN+rVV10", "program": "our DFT code", "energy_above_hull_meV_per_atom": 100, "magnetic_order": "ferromagnetic"}, "notes_on_the_results": {"notes": ["The remaining notes are on the crystal's structure and ground state.", "DFT often gives a metal weak moments that the real one lacks, so this one's may not be real."]}, "run_times": {"this_property": ["Our DFT code, r²SCAN+rVV10 single point with Bader charges (5 atoms, 8×8×8 k-mesh, spin-polarised): 53 s on 4 vCPUs (Intel Xeon)."]}}